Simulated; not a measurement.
{"formula": "ScPaSe4", "space_group": "C2/m", "property": "orbital make-up of the electronic states", "method": {"name": "r²SCAN+rVV10, with Löwdin's projections of the states", "program": "our DFT code", "known_error": "In our tests on 61 crystals, our DFT code and VASP agreed within 0.05 eV on a centre and 1 point on a share nine times in ten, but another choice of orbitals often changes a share by 10 to 60% of itself, and typically moves a centre by 0.1 eV, or by 0.3 for an early metal's d and 0.7 for a metal's p."}, "notes": ["Our DFT code projects the states on free atoms' orbitals, made orthogonal by Löwdin's method, and our own script averages over energy, so counts and shares are approximate.", "A shell's centre is the mean energy of the middle 80% of its filled states, over all its element's atoms, and its marks are the means around their 10% and 90% points. Its count includes its share of the bonds, so a formally empty shell has one too.", "In reality the 5f states of Pa are much changed by spin–orbit coupling and by correlation, which are left out, so their figures are only a rough guide.", "The shares of the highest filled and the lowest empty state are means over any states that are degenerate with them. Those within 0.3 eV can differ, since a flatter band nearby can outweigh that state.", "The rest of the states lies in shells that aren't named, such as most elements' outer s, or in no orbital, as between the atoms. Most metals' empty p shells aren't projected on, so their neighbours' counts and shares take in part of that weight.", "The d shells of Sc and Pa are wide enough to take in part of the neighbours' states, so their weight in the filled states can be too high.", "These states are calculated without spin–orbit coupling, which would split Se 4p.", "The remaining notes are on the crystal's structure and ground state.", "Few compounds of Pa have been made, so a missing competing phase is likelier than usual.", "The gap in r²SCAN+rVV10 is typically 20 to 30% too narrow, by our tests.", "With spin–orbit coupling a gap in r²SCAN+rVV10 is usually too narrow, so it needn't be nearer the real one than the gap without."], "structure": {"cell": {"a": 14.081, "b": 4.045, "c": 6.788, "beta": 119.09}, "sites": [["Sc", "2a", 0, 0, 0], ["Pa", "2d", 0, 0.5, 0.5], ["Se", "4i", 0.1251, 0, 0.7967], ["Se", "4i", 0.38, 0, 0.7167]], "relaxed_in": "r²SCAN+rVV10", "starting_structure": "a calculated one from the Alexandria database"}, "values": {"filled_shells": {"Sc 3d": {"electrons_per_atom": 1.6, "centre_eV": null, "lower_mark_eV": null, "upper_mark_eV": -1.1}, "Pa 6d": {"electrons_per_atom": 2.8, "centre_eV": null, "lower_mark_eV": null, "upper_mark_eV": -1.6}, "Pa 5f": {"electrons_per_atom": 1.6, "centre_eV": -1.29, "lower_mark_eV": -2.9, "upper_mark_eV": -0.7}, "Se 4p": {"electrons_per_atom": 4.4, "centre_eV": -2.01, "lower_mark_eV": -3.4, "upper_mark_eV": -0.8}}, "shares_within_0.3_eV_of_the_valence_band_top_percent": {"Se 4p": 85, "Pa 5f": 10, "Pa 6d": 2, "Sc 3d": 1, "the rest": 2}, "shares_within_0.3_eV_of_the_conduction_band_bottom_percent": {"Pa 5f": 90, "Sc 3d": 4, "Pa 6d": 3, "Se 4p": 2, "the rest": 1}, "shares_of_the_highest_filled_state_percent": {"Se 4p": 95, "Pa 6d": 4, "the rest": 1}, "shares_of_the_lowest_empty_state_percent": {"Pa 5f": 85, "Sc 3d": 13, "Se 4p": 2, "the rest": 1}}, "ground_state": {"method": "r²SCAN+rVV10", "program": "our DFT code", "energy_above_hull_meV_per_atom": 22, "magnetic_order": "none"}, "notes_on_the_results": {"notes": ["Part of Sc 3d lies far down, among the s bands, which pull its lower mark down to −7.5 eV, and can pull its centre too, which comes out at −2.07 eV, so neither is given as a value.", "Part of Pa 6d lies far down, among the s bands, which pull its lower mark down to −12.2 eV, and can pull its centre too, which comes out at −4.00 eV, so neither is given as a value.", "Energies are from the valence-band top, and states are counted down to −12 eV, or −17 for Sc 3d, Pa 6d and Se 4p. A shell may have gaps between its marks, so its centre is a mean and needn't be a level. Weight in a distant band can pull a mark far out, and the centre too."]}, "run_times": {"this_property": ["Our DFT code, r²SCAN+rVV10 single point with density of states (6 atoms, 245 k-points, 2,250-point k-mesh for the density of states): 50 s on 16 vCPUs (Intel Xeon)."]}}